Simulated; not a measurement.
{"formula": "La5Co", "space_group": "C2/m", "property": "relaxed structure and formation energy", "method": {"name": "r²SCAN", "program": "dft", "known_error": "On magnetic metals in our tests, it missed measured formation enthalpies by 0.08 eV per atom and volumes by 2% on average. Its competing phases and elements may have used any of our builds. Put on one zero, their energies agreed within 0.13 meV per atom in nine of ten, but about one magnetic run in fifty ended in another state."}, "notes": ["A learned potential took the relaxation's first steps, and DFT finished it. No distortion of lower symmetry was looked for, except any that an order of spins or orbitals brings, so the crystal may be unstable against one.", "The hull is built from a list of measured and predicted phases of these elements, in the same method. Most of those were relaxed by a learned potential and then loosely by DFT, which in a few left the potential's cell as it was.", "In our tests the cohesive energies of 22 transition metals missed by 0.4 eV per atom on average, and a compound carries its elements' errors in proportion.", "The states at the Fermi level are averaged over about 0.1 eV.", "A label such as La1 counts that element's sites, in the structure's order.", "The formation energy is relative to double hcp La and ferromagnetic fcc Co (lower in r²SCAN than its usual form).", "Our list of phases has no other structure of this formula, so none was compared.", "r²SCAN puts the magnetic metals Cr, Fe and Co too low in energy beside many of their compounds, so one that has been made can seem unstable, most of all where that element is among its competing phases. In our tests, the formation energies of CoSb, Co₂P, Zr₂Co, HfCo₂, FeGe, FeSi and Cr₃Si lay about 0.1 to 0.2 eV per atom above measured ones, but those of Pt's alloys with Cr or Fe (CrPt₃, FePt, FePt₃ and Fe₃Pt) lay about as far below."], "caution": "Some of these results are doubtful; see the notes after them.", "values": {"formation_energy_eV_per_atom": 0.05, "energy_above_hull_meV_per_atom": 92, "cohesive_energy_eV_per_atom": 4.01, "band_gap_eV": 0.0, "states_at_fermi_level_per_eV_per_atom": 1.01, "unenhanced_sommerfeld_coefficient_mJ_per_K2_per_mol_of_atoms": 2.38, "density_g_per_cm3": 6.38, "volume_Å3_per_atom": 32.69, "magnetic_order": "antiferromagnetic", "kind_of_order_is_decided_in_this_method": true, "net_moment_μB_per_formula_unit": 0.0, "dimensions_of_bonding": 3, "is_polar": false, "nearest_neighbours_Å": {"La–Co": 2.69, "La–La": 3.48}, "neighbours": {"La1": "12 La at 3.67 to 3.83 Å", "La2": "11 La at 3.48 to 4.07 Å and 2 Co at 3.50 Å", "La3": "2 Co at 2.69 Å (90° apart) and 11 La at 3.48 to 4.07 Å", "Co": "8 La (4 at 2.69 and 4 at 3.50 Å)"}, "shortest_distances_of_other_pairs_Å": {"Co–Co": 3.8}, "lowest_mixture_of_other_formulas": [{"formula": "La4Co", "space_group": "I4_1/amd", "share_of_atoms": 0.833, "formation_energy_eV_per_atom": -0.05, "structure_is_from": "Alexandria"}, {"formula": "La", "share_of_atoms": 0.167}], "energy_above_that_mixture_meV_per_atom": 92}, "structure": {"cell": {"a": 12.493, "b": 3.799, "c": 8.7, "beta": 108.18}, "sites": [["La", "2a", 0, 0, 0], ["La", "4i", 0.321, 0, 0.1863], ["La", "4i", 0.387, 0, 0.6056], ["Co", "2c", 0, 0, 0.5]], "relaxed_in": "r²SCAN", "before_relaxation": {"source": "a calculated one from the Alexandria database", "space_group": "C2/m", "cell": {"a": 12.353, "b": 3.789, "c": 8.609, "beta": 107.23}, "sites": [["La", "2a", 0, 0, 0], ["La", "4i", 0.321, 0, 0.1873], ["La", "4i", 0.385, 0, 0.6121], ["Co", "2c", 0, 0, 0.5]]}}, "notes_on_the_results": {"notes": ["Only some starts reach its moments, and DFT often gives such a metal moments that the real one lacks, so this one's may not be real."]}, "run_times": {"relaxation_and_ground_state": ["The learned potential PET-OMat, first guess at the structure, which DFT may not use (6 atoms): 6 s on 4 vCPUs (Intel Xeon).", "r²SCAN single point, 5 runs (6 atoms): from 12 s (288 k-points, light settings) to 22 s (480 k-points) on 4 vCPUs (AMD EPYC), summing to 79 s.", "r²SCAN single point, 18 runs (spin-polarised): from 11 s (6 atoms, 288 k-points, light settings) to 2.6 min (12 atoms, 225 k-points) on 16 vCPUs, summing to 8.3 min.", "r²SCAN relaxation, 3 runs: from 11 s (6 atoms, 225 k-points, 6 steps) to 43 s (12 atoms, 120 k-points, spin-polarised, 4 steps) on 16 vCPUs (AMD EPYC), summing to 89 s.", "r²SCAN single point with band energies, 2 runs (12 atoms, 225 k-points, bands at 177 k-points, spin-polarised): 93 to 99 s each on 16 vCPUs.", "Together these used 3.6 vCPU-hours."]}}